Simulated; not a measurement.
{"formula": "In10GaSn4", "space_group": "I4/m", "property": "Bader charges", "method": {"name": "r²SCAN, with Bader's analysis of the density", "program": "our DFT code", "known_error": "In our tests on over 100 crystals, our DFT code's and VASP's mean charges of an element differed by 0.01 e in the median, and by about 0.3 e at most, in perchlorates, where our DFT code's match a calculation with all the electrons."}, "notes": ["A Bader charge is not an oxidation state: in a salt it's usually smaller, and in an alloy it also counts how the atoms share the space.", "Our own script averages the atoms' charges, and gives any maximum of the density on a bond between two like atoms of a non-metal or metalloid to those atoms.", "Electrons between the atoms, as in an electride, count as an atom's unless the density has a maximum there.", "The values leave out spin–orbit coupling.", "The remaining notes are on the crystal's structure and ground state.", "r²SCAN puts grey tin, the reference for Sn, about 0.1 eV per atom too far below white tin, the metal (against the real difference in Mehl et al., arXiv:2010.07168). So a metal's formation energy can be about 0.1 eV too high for each Sn atom, as our fit to measured intermetallics also finds, with a wide scatter. That changes its energy above the hull only where elemental Sn is a competing phase."], "values": {"mean_charges_e": {"In": 0.18, "Ga": -0.35, "Sn": -0.36}, "mean_basin_volumes_Å3": {"In": 29.6, "Ga": 22.9, "Sn": 31.4}}, "structure": {"cell": {"a": 11.112, "c": 7.201}, "sites": [["In", "4d", 0, 0.5, 0.25], ["In", "16i", 0.0964, 0.1922, 0.2387], ["Ga", "2a", 0, 0, 0], ["Sn", "8h", 0.2024, 0.3993, 0]], "relaxed_in": "r²SCAN", "starting_structure": "a calculated one from the Alexandria database"}, "ground_state": {"method": "r²SCAN", "program": "our DFT code", "energy_above_hull_meV_per_atom": 61, "magnetic_order": "none"}, "run_times": {"this_property": ["Our DFT code, r²SCAN single point with Bader charges (15 atoms, 256 k-points): 24 s on 16 vCPUs (Intel Xeon)."]}}